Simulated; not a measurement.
{"formula": "AgFe2GaTe4", "space_group": "I-42m", "property": "relaxed structure and formation energy", "method": {"name": "r²SCAN+rVV10", "program": "dft", "known_error": "On compounds with a large volume per atom in our tests, it missed measured formation enthalpies by 0.06 eV per atom and volumes by 1.7% on average. Its competing phases and elements may have used one too. Put on one zero, their energies agreed within 0.13 meV per atom in nine of ten, but about one magnetic run in fifty ended in another state."}, "notes": ["A learned potential took the relaxation's first steps, and DFT finished it. No distortion of lower symmetry was looked for, except any that an order of spins or orbitals brings, so the crystal may be unstable against one.", "The values with spin–orbit coupling rest on a further run, with no atom moved and the spins started along c. All the others leave it out.", "The hull is built from a list of measured and predicted phases of these elements, in the same method. Most of those were relaxed by a learned potential and then loosely by DFT, which in a few left the potential's cell as it was.", "In our tests the cohesive energies of 22 transition metals missed by 0.4 eV per atom on average, and a compound carries its elements' errors in proportion.", "Our list of phases has no other structure of this formula, so none was compared.", "r²SCAN's large moments can open a gap in a chalcogenide or pnictide of Fe, Co or Ni that is really a metal, as FeSe is, though a real gap may also be over twice as wide.", "r²SCAN+rVV10 can choose the wrong magnetic order, or give one to a crystal that really has none."], "values": {"formation_energy_eV_per_atom": -0.119, "energy_above_hull_meV_per_atom": 83, "cohesive_energy_eV_per_atom": 3.38, "band_gap_eV": 0.31, "gap_is_direct": false, "least_direct_gap_eV": 0.52, "density_g_per_cm3": 5.78, "volume_Å3_per_atom": 28.74, "magnetic_order": "antiferromagnetic", "kind_of_order_is_decided_in_this_method": true, "net_moment_μB_per_formula_unit": 0.0, "formation_energy_with_spin_orbit_eV_per_atom": -0.11, "band_gap_with_spin_orbit_eV": 0.3, "dimensions_of_bonding": 3, "is_polar": false, "nearest_neighbours_Å": {"Fe–Te": 2.62, "Ga–Te": 2.63, "Ag–Te": 2.75}, "neighbours": {"Ag": "4 Te at 2.75 Å [AgTe₄ tetrahedron]", "Fe": "4 Te at 2.62 Å [FeTe₄ tetrahedron]", "Ga": "4 Te at 2.63 Å [GaTe₄ tetrahedron]", "Te": "2 Fe at 2.62 Å, 1 Ga at 2.63 Å and 1 Ag at 2.75 Å"}, "lowest_mixture_of_other_formulas": [{"formula": "FeTe", "space_group": "Cmme", "share_of_atoms": 0.5, "formation_energy_eV_per_atom": -0.103, "structure_is_from": "the Materials Project"}, {"formula": "AgGaTe2", "space_group": "I-42d", "share_of_atoms": 0.5, "formation_energy_eV_per_atom": -0.301, "structure_is_from": "the Materials Project"}], "energy_above_that_mixture_meV_per_atom": 83}, "structure": {"cell": {"a": 6.135, "c": 12.218}, "sites": [["Ag", "2a", 0, 0, 0], ["Fe", "4d", 0, 0.5, 0.25], ["Ga", "2b", 0, 0, 0.5], ["Te", "8i", 0.2411, 0.2411, 0.3698]], "relaxed_in": "r²SCAN+rVV10", "before_relaxation": {"source": "a calculated one from the Materials Project", "space_group": "I-42m", "cell": {"a": 6.219, "c": 12.188}, "sites": [["Ag", "2a", 0, 0, 0], ["Fe", "4d", 0, 0.5, 0.25], ["Ga", "2b", 0, 0, 0.5], ["Te", "8i", 0.2439, 0.2439, 0.3655]]}}, "notes_on_the_results": {"notes": ["The formation energy is relative to fcc Ag, ferromagnetic bcc Fe, α-Ga and trigonal Te.", "The relaxed crystal is itself among the listed phases, one from the Materials Project, and the Materials Project or the COD lists a sample in its space group.", "The band gap is indirect, from the zone-boundary point k = (0.5, 0.5, 0) to Γ. The least direct gap lies at Γ. Here k is in the reciprocal axes of the conventional cell."]}, "run_times": {"relaxation_and_ground_state": ["r²SCAN+rVV10 single point, 4 runs (8 atoms): from 10 s (200 k-points, light settings) to 26 s (200 k-points, spin-polarised, light settings) on 4 vCPUs (AMD EPYC), summing to 70 s.", "r²SCAN+rVV10 single point, 14 runs (spin-polarised): from 10 s (8 atoms, 200 k-points, light settings) to 51 s (16 atoms, 128 k-points, light settings) on 16 vCPUs (AMD EPYC), summing to 6.3 min.", "r²SCAN+rVV10 relaxation, 5 runs (spin-polarised): from 18 s (8 atoms, 200 k-points, 5 steps) to 82 s (16 atoms, 90 k-points, 6 steps) on 16 vCPUs (AMD EPYC), summing to 3.5 min.", "r²SCAN+rVV10 single point (8 atoms, 256 k-points, spin-polarised, light settings): 48 s on 4 vCPUs (AMD EPYC).", "r²SCAN+rVV10 single point, 2 runs (16 atoms, spin-polarised): 2.3 min (90 k-points) and 3.5 min (108 k-points) on 16 vCPUs (AMD EPYC).", "r²SCAN+rVV10 relaxation (16 atoms, 48 k-points, spin-polarised, 6 steps): 13 min on 16 vCPUs (AMD EPYC).", "r²SCAN+rVV10 single point with band energies, 4 runs (8 atoms, 180 k-points, spin-polarised): from 21 s (bands at 17 k-points) to 40 s (bands at 186 k-points) on 16 vCPUs (AMD EPYC), summing to 1.8 min.", "r²SCAN+rVV10+SOC single point with band energies (8 atoms, 4×4×4 k-mesh, bands at 13 k-points): 79 s on 16 vCPUs (AMD EPYC).", "Together these used 8.5 vCPU-hours."]}}